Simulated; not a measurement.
{"formula": "ZnAlCrS4", "space_group": "Imma", "property": "altermagnetism and spin splitting", "method": {"name": "r²SCAN", "program": "dft", "known_error": "Its classing of a given order agreed with a second analysis for all 137 antiferromagnets in our tests, so it is as sure as the calculated order and structure."}, "notes": ["In the calculated order, spins are parallel out to 3.54 Å, and opposed in all of the Cr–Cr pairs at 6.13 Å and in 2/3 at 7.08 Å. The real crystal's pattern can be another.", "The remaining notes are on the crystal's structure and ground state.", "r²SCAN can choose the wrong magnetic order, or give one to a crystal that really has none."], "caution": "The crystal's structure or ground state is in some doubt; see the notes after the results.", "values": {"is_altermagnet": false, "largest_spin_moment_within_a_sphere_μB": 2.75, "best_other_order_less_best_altermagnet_meV_per_magnetic_atom": -25}, "structure": {"cell": {"a": 7.068, "b": 7.078, "c": 10.013}, "sites": [["Zn", "4e", 0, 0.25, 0.6262], ["Al", "4c", 0.25, 0.25, 0.25], ["Cr", "4a", 0, 0, 0], ["S", "8h", 0, 0.0191, 0.2406], ["S", "8i", 0.2317, 0.25, 0.0099]], "relaxed_in": "r²SCAN", "starting_structure": "a calculated one from the Materials Project"}, "ground_state": {"method": "r²SCAN", "program": "dft", "energy_above_hull_meV_per_atom": 0, "magnetic_order": "antiferromagnetic"}, "notes_on_the_results": {"notes": ["It isn't an altermagnet, since a translation takes one spin's atoms to the other's, which makes the two spins' bands the same at every k-point. Of the orders that were searched, the best altermagnet lies 25 meV per Cr higher. That compares the best order of each sort on the structure and k-points of the search's rougher runs, and so leaves out what each gains by relaxing.", "The remaining notes are on the crystal's structure and ground state.", "Without a U, the gap in r²SCAN of a compound with moments on an open d shell can be several times too narrow."]}}